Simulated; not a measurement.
{"formula": "MgZn3Se4", "space_group": "P-43m", "property": "a dopant's or impurity's charge states, levels and formation energy", "of": {"defect": "C on Mg's site"}, "series": ["Guests on Mg's site in MgZn3Se4 (P-43m)", "C on Mg's site in different crystals"], "results": {"r²SCAN": {"method": {"name": "r²SCAN supercell at one k-point, searched from several starting structures in PBEsol, corrected for its size, and set against HSE06's band edges, with the energies of the states that are stable or nearly so from a larger supercell of 96 atoms", "program": "VASP 6.6.1 for the supercells and the alignment of the band edges, and our DFT code for the host's permittivities, gap in HSE06 and competing phases, with our own scripts for the search, the relaxations and the size correction", "known_error": "As it's run here, against 16 measured levels of s and p elements on a site (12 in Si or Ge), this method was 0.09 eV off on average, or 7% of the gap (34% at worst), where guessing mid-gap is 31% off. That passed our mark. It gave no value for 2 more. The tests of the method as it's run here weren't blind: the calculation, and our rules for which values count, were refined after results on those cases had been seen, though nothing was fitted to them. Formation energies were checked only for 8 interstitial 3d metals in Si, and were 0.43 eV (16%) from measured ones on average, and mostly too low.", "formation_energies": "They are VASP's, all shifted by under 0.01 eV, which is our DFT code's difference from it on single points at a charge of +1, each with its own elements. That is because VASP's PAW files here are lighter."}, "values": {"host_band_gap_in_HSE06_eV": 2.64, "stable_charges": [2, 1, 0, -1, -2], "transition_levels": [{"charges": "+2/+1", "above_valence_band_eV": 0.91, "below_conduction_band_eV": 1.73}, {"charges": "+1/0", "above_valence_band_eV": 1.38, "below_conduction_band_eV": 1.26}, {"charges": "0/-1", "above_valence_band_eV": 1.49, "below_conduction_band_eV": 1.15}, {"charges": "-1/-2", "above_valence_band_eV": 2.35, "below_conduction_band_eV": 0.28}], "formation_energy_with_fermi_level_at_valence_band_top_eV": {"+2": 2.63, "+1": 3.54, "0": 4.93, "-1": 6.42, "-2": 8.77, "-3": 11.99}, "formation_energy_with_fermi_level_in_mid_gap_eV": 4.86, "growth_for_these_energies": {"favours_the_defect": "most", "chemical_potentials_from_elements_at_0_K_eV": {"C": 0.0, "Mg": -2.91}, "in_equilibrium_with": ["the phases into which the crystal would decompose, in its place", "elemental C", "solid MgSe₂ from the Materials Project", "solid MgSe from the Materials Project"]}, "unpaired_electrons": {"+2": 0, "+1": 1, "0": 0, "-1": 1, "-2": null}, "capture_of_a_carrier": {"charge_before": 0, "captures": "hole", "zero_phonon_line_eV": 1.38, "relaxation_energy_eV": null, "mean_phonon_energy_meV": null, "huang_rhys_factor": null, "classical_barrier_to_nonradiative_capture_eV": null, "emission_peak_if_radiative_eV": null, "emission_width_at_300_K_eV": null}}, "bader_charges": {"method": "Bader's partition of r²SCAN's density in our DFT code, on VASP's structures and spins, in units of e. They are usually much smaller than formal charges.", "by_the_cell's_charge": {"+2": {"guest": -0.41, "atom_that_it_replaces": 1.64, "nearest_neighbours": [{"element": "Se", "count": 4, "mean_charge": -0.32, "in_the_perfect_crystal": -1.04}]}, "+1": {"guest": -0.46, "atom_that_it_replaces": 1.64, "nearest_neighbours": [{"element": "Se", "count": 3, "mean_charge": -0.28, "in_the_perfect_crystal": -1.04}]}, "0": {"guest": -0.86, "atom_that_it_replaces": 1.64, "nearest_neighbours": [{"element": "Zn", "count": 2, "mean_charge": 0.89, "in_the_perfect_crystal": 0.84}, {"element": "Se", "count": 1, "mean_charge": 0.51, "in_the_perfect_crystal": -1.04}]}, "−1": {"guest": -0.83, "atom_that_it_replaces": 1.64, "nearest_neighbours": [{"element": "Zn", "count": 2, "mean_charge": 0.87, "in_the_perfect_crystal": 0.84}, {"element": "Se", "count": 1, "mean_charge": 0.23, "in_the_perfect_crystal": -1.04}]}, "−2": {"guest": -0.86, "atom_that_it_replaces": 1.64, "nearest_neighbours": [{"element": "Zn", "count": 2, "mean_charge": 0.84, "in_the_perfect_crystal": 0.84}, {"element": "Se", "count": 1, "mean_charge": -0.06, "in_the_perfect_crystal": -1.04}]}}}, "second_code": {"method": "Our DFT code repeated the stable states in r²SCAN as single points on VASP's structures and spins, with its own PAW files and its own energies of the elements. It then searched each for a lower electronic state, with the spin free and the atoms held. The structures, the band edges, any change in a larger supercell and any hydrogen-like estimate are taken from the first calculation, so those aren't checked.", "levels_above_valence_band": {"(+2/+1)": {"VASP_eV": 0.91, "dft_eV": 0.93, "difference_as_percent_of_the_gap": 0.7}, "(+1/0)": {"VASP_eV": 1.38, "dft_eV": 1.38, "difference_as_percent_of_the_gap": -0.3}, "(0/−1)": {"VASP_eV": 1.49, "dft_eV": 1.49, "difference_as_percent_of_the_gap": 0.0}, "(−1/−2)": {"VASP_eV": 2.35, "dft_eV": 2.35, "difference_as_percent_of_the_gap": -0.4}}, "formation_energy_from_the_elements_in_mid_gap": {"VASP_eV": 7.77, "dft_eV": 7.77, "difference_as_percent": 0.0}, "search_by_charge": {"+2": "It found no state more than 0.05 eV lower.", "+1": "It found no state more than 0.05 eV lower.", "0": "It found no state more than 0.05 eV lower.", "−1": "It found no state more than 0.05 eV lower.", "−2": "It found no state more than 0.05 eV lower."}}, "g0w0": {"method": "Our DFT code ran G₀W₀ from r²SCAN, without spin–orbit coupling, on the host's own cell, with a k-mesh of 3×3×3, and on the defect's closed shells, with the supercell's 48 sites and one k-point. A closed shell's quasiparticle gives the level with the atoms held, and our own code corrects that for the cell's size, taking its charge as a point. VASP's energy of the relaxation that follows is added where an electron leaves, and subtracted where one arrives. A level that takes several electrons at once is the mean of its steps. These levels weren't converged in the cell's size or checked against measurements, and a d or f level can depend strongly on the functional from which G₀W₀ starts.", "host's_gap_eV": 3.07, "levels": {"(+2/+1)": {"r²SCAN's_level_as_percent_of_HSE06's_gap": 35, "G₀W₀'s_level_above_its_valence_band_eV": 1.31, "as_percent_of_its_gap": 43, "steps": [{"from_charge": 2, "to_charge": 1, "G₀W₀'s_level_with_the_atoms_held_eV": 2.13, "r²SCAN's_relaxation_energy_eV": 0.79, "change_in_a_larger_supercell_eV": -0.03}]}, "(+1/0)": {"r²SCAN's_level_as_percent_of_HSE06's_gap": 52, "G₀W₀'s_level_above_its_valence_band_eV": 1.47, "as_percent_of_its_gap": 48, "steps": [{"from_charge": 0, "to_charge": 1, "G₀W₀'s_level_with_the_atoms_held_eV": 0.1, "r²SCAN's_relaxation_energy_eV": 1.4, "change_in_a_larger_supercell_eV": -0.04, "doubt": "With the atoms held in the first supercell, the carrier may be mixed with its band, so this relaxation energy isn't settled, and the level is less sure."}]}, "(0/−1)": {"r²SCAN's_level_as_percent_of_HSE06's_gap": 56, "G₀W₀'s_level_above_its_valence_band_eV": 1.72, "as_percent_of_its_gap": 56, "steps": [{"from_charge": 0, "to_charge": -1, "G₀W₀'s_level_with_the_atoms_held_eV": 2.21, "r²SCAN's_relaxation_energy_eV": 0.47, "change_in_a_larger_supercell_eV": -0.02}]}, "(−1/−2)": {"r²SCAN's_level_as_percent_of_HSE06's_gap": 89, "G₀W₀'s_level_above_its_valence_band_eV": 2.62, "as_percent_of_its_gap": 86, "steps": [{"from_charge": -2, "to_charge": -1, "G₀W₀'s_level_with_the_atoms_held_eV": 2.08, "r²SCAN's_relaxation_energy_eV": 0.56, "change_in_a_larger_supercell_eV": -0.02}]}}}}, "HSE06": {"method": {"name": "HSE06 supercell at one k-point, with the atoms relaxed from where r²SCAN left them after a search in PBEsol, and from its own state with a further hole, and corrected for its size, with r²SCAN's changes of energy in a larger supercell of 96 atoms", "program": "Our DFT code, after the semilocal runs in VASP 6.6.1, with our own scripts for the search, the relaxations and the size correction", "known_error": "As it's run here, against 18 measured levels of s and p elements on a site (13 in Si or Ge), this method was 0.08 eV off on average, or 9% of the gap (36% at worst), and mostly too high, where guessing mid-gap is 32% off. That passed our mark. The tests of the method as it's run here weren't blind: the calculation, and our rules for which values count, were refined after results on those cases had been seen, though nothing was fitted to them."}, "values": {"host_band_gap_eV": 2.64, "stable_charges": [2, 1, -1, -2], "transition_levels": [{"charges": "+2/+1", "above_valence_band_eV": 1.06, "below_conduction_band_eV": 1.58}, {"charges": "+1/-1", "above_valence_band_eV": 1.6, "below_conduction_band_eV": 1.04}, {"charges": "-1/-2", "above_valence_band_eV": 2.35, "below_conduction_band_eV": 0.29}]}}, "DD-RSH-CAM": {"method": {"name": "DD-RSH-CAM supercell at one k-point, with the atoms relaxed from where r²SCAN left them after a search in PBEsol, and from its own state with a further hole, and corrected for its size, with r²SCAN's changes of energy in a larger supercell of 96 atoms", "program": "Our DFT code, after the semilocal runs in VASP 6.6.1, with our own scripts for the search, the relaxations and the size correction", "known_error": "As it's run here, against 16 measured levels of s and p elements on a site (13 in Si or Ge), this method was 0.10 eV off on average, or 10% of the gap (42% at worst), and mostly too high, where guessing mid-gap is 31% off. That passed our mark. It gave no value for 2 more. The tests of the method as it's run here weren't blind: the calculation, and our rules for which values count, were refined after results on those cases had been seen, though nothing was fitted to them."}, "values": {"host_band_gap_eV": 3.37, "stable_charges": [2, 1, -1, -2], "transition_levels": [{"charges": "+2/+1", "above_valence_band_eV": 1.37, "below_conduction_band_eV": 2.0}, {"charges": "+1/-1", "above_valence_band_eV": 2.07, "below_conduction_band_eV": 1.3}, {"charges": "-1/-2", "above_valence_band_eV": 2.82, "below_conduction_band_eV": 0.55}]}}}, "formation_energy_from_the_elements_in_mid_gap": {"about": "The guest comes from its element at 0 K, and any atom that it replaces returns to its own, so no compound limits their chemical potentials. The Fermi level is in the middle of HSE06's gap, and each method has its own lowest charge there. The elements have r²SCAN's structures and magnetic orders in each method, but for weak moments and moves worth under 0.05 eV, and any change that r²SCAN found in a larger supercell is added in each, unless the notes on HSE06 say otherwise. Unless it's noted otherwise, the r²SCAN and rev-vdW-DF2 values are VASP's, shifted by our DFT code's difference from it on single points in r²SCAN. The HSE06 value comes from the same code and supercells as its levels, with no dispersion forces. The rev-vdW-DF2 value comes from single points in VASP on r²SCAN's structures and spins, at each charge within 0.5 eV of the lowest in r²SCAN. HSE06's and rev-vdW-DF2's formation energies haven't been checked against measurements. The charge in mid-gap is +1 in r²SCAN, +1 in HSE06, 0 in rev-vdW-DF2.", "r²SCAN": {"program": "VASP, shifted towards our DFT code", "charge": 1, "energy_eV": 7.77}, "HSE06": {"program": "our DFT code", "charge": 1, "energy_eV": 7.66, "by_charge_with_fermi_level_at_valence_band_top_eV": {"+2": 5.28, "+1": 6.33, "−1": 9.53, "−2": 11.88}}, "rev-vdW-DF2": {"program": "VASP, shifted towards our DFT code", "charge": 0, "energy_eV": 7.15}, "agreement": {"on_the_sign": "they agree", "spread_eV": 0.62, "spread_as_percent_of_the_mean_size": 8}}, "explaining_quantities": {"about": "These are for the first supercell, and the charges that came out stable, except those whose energy is only an estimate. Each functional relaxes from the last one's structure, and stops once it's predicted to gain under 8 meV more (16 in r²SCAN, after its first step), so distances may be a few hundredths of an Å off its own minimum, or still the last one's. One k-point can split bonds that should be equal, by as much as 6% for a soft centre in a narrow gap, and so a splitting of that size doesn't show a real distortion. A guest's move off its site may be false too. Orbitals are Kohn–Sham ones at the supercell's one k-point, which misses the band edges, and count from that functional's own valence-band top with no correction for the cell's charge, so they aren't transition levels. The nearest atoms needn't all be bonded.", "host_band_edges_on_r²SCAN's_structure_with_the_mean_potentials_aligned": {"r²SCAN": {"valence_band_top_eV": 0.0, "conduction_band_bottom_eV": 2.13}, "HSE06": {"valence_band_top_eV": -0.35, "conduction_band_bottom_eV": 2.29}}, "host_static_permittivity_in_r²SCAN_principal_values": [8.8, 8.8, 8.8], "r²SCAN": {"moments_and_shares": "within VASP's atomic spheres", "nearest_atoms_of_the_replaced_atom_Å": {"Se": [2.54, 2.54, 2.54, 2.54]}, "by_charge": {"+2": {"nearest_atoms_Å": {"Se": [2.05, 2.06, 2.06, 2.07]}, "guest_off_its_site_Å": 0.04, "largest_move_of_a_host_atom_Å": 0.51, "the_cell's_moment_μB": 0, "highest_filled_orbital": {"eV": -0.43, "percent_on_the_guest": 0}, "lowest_empty_orbital": {"eV": 1.64, "percent_on_the_guest": 24}}, "+1": {"nearest_atoms_Å": {"Se": [1.97, 1.97, 1.97, 2.96]}, "guest_off_its_site_Å": 0.53, "largest_move_of_a_host_atom_Å": 0.47, "the_cell's_moment_μB": 1, "moment_on_the_guest_μB": 0.43, "highest_filled_orbital": {"eV": 0.68, "percent_on_the_guest": 33}, "lowest_empty_orbital": {"eV": 2.23, "percent_on_the_guest": 22}}, "0": {"nearest_atoms_Å": {"Se": [1.73], "Zn": [2.08, 2.09, 3.34]}, "guest_off_its_site_Å": 2.65, "largest_move_of_a_host_atom_Å": 1.42, "the_cell's_moment_μB": 0, "highest_filled_orbital": {"eV": -0.03, "percent_on_the_guest": 1}, "lowest_empty_orbital": {"eV": 1.19, "percent_on_the_guest": 12}}, "-1": {"nearest_atoms_Å": {"Se": [1.76], "Zn": [2.01, 2.02, 3.37]}, "guest_off_its_site_Å": 2.89, "largest_move_of_a_host_atom_Å": 1.16, "the_cell's_moment_μB": 1, "moment_on_the_guest_μB": 0.11, "highest_filled_orbital": {"eV": 0.87, "percent_on_the_guest": 14}, "lowest_empty_orbital": {"eV": 1.67, "percent_on_the_guest": 14}}, "-2": {"is_settled": false, "nearest_atoms_Å": {"Se": [1.8], "Zn": [1.97, 1.97, 3.42]}, "guest_off_its_site_Å": 2.98, "largest_move_of_a_host_atom_Å": 1.1, "the_cell's_moment_μB": 0, "highest_filled_orbital": {"eV": 1.32, "percent_on_the_guest": 18}, "lowest_empty_orbital": {"eV": 2.34, "percent_on_the_guest": 41}}}}, "HSE06": {"moments_and_shares": "Hirshfeld's and Voronoi's, in our DFT code", "nearest_atoms_of_the_replaced_atom_Å": {"Se": [2.54, 2.54, 2.54, 2.54]}, "by_charge": {"+2": {"nearest_atoms_Å": {"Se": [2.04, 2.04, 2.04, 2.05]}, "guest_off_its_site_Å": 0.06, "largest_move_of_a_host_atom_Å": 0.54, "the_cell's_moment_μB": 0, "highest_filled_orbital": {"eV": -0.45, "percent_on_the_guest": 0}, "lowest_empty_orbital": {"eV": 2.47, "percent_on_the_guest": 17}}, "+1": {"nearest_atoms_Å": {"Se": [1.95, 1.96, 1.96, 2.95]}, "guest_off_its_site_Å": 0.56, "the_cell's_moment_μB": 1, "moment_on_the_guest_μB": 0.56, "highest_filled_orbital": {"eV": 0.69, "percent_on_the_guest": 32}, "lowest_empty_orbital": {"eV": 2.79, "percent_on_the_guest": 44}}, "-1": {"nearest_atoms_Å": {"Se": [1.73], "Zn": [2.04, 2.04, 3.38]}, "guest_off_its_site_Å": 2.87, "largest_move_of_a_host_atom_Å": 1.15, "the_cell's_moment_μB": 1, "moment_on_the_guest_μB": 0.17, "highest_filled_orbital": {"eV": 0.87, "percent_on_the_guest": 16}, "lowest_empty_orbital": {"eV": 2.33, "percent_on_the_guest": 16}}, "-2": {"nearest_atoms_Å": {"Se": [1.79], "Zn": [1.98, 1.99, 3.41]}, "guest_off_its_site_Å": 2.97, "largest_move_of_a_host_atom_Å": 1.1, "the_cell's_moment_μB": 0, "highest_filled_orbital": {"eV": 1.32, "percent_on_the_guest": 21}, "lowest_empty_orbital": {"eV": 3.11, "percent_on_the_guest": 45}}}}, "DD-RSH-CAM": {"moments_and_shares": "Hirshfeld's and Voronoi's, in our DFT code", "nearest_atoms_of_the_replaced_atom_Å": {"Se": [2.53, 2.53, 2.53, 2.53]}, "by_charge": {"+2": {"nearest_atoms_Å": {"Se": [2.02, 2.02, 2.02, 2.03]}, "guest_off_its_site_Å": 0.06, "largest_move_of_a_host_atom_Å": 0.54, "the_cell's_moment_μB": 0, "highest_filled_orbital": {"eV": -0.45, "percent_on_the_guest": 0}, "lowest_empty_orbital": {"eV": 2.99, "percent_on_the_guest": 17}}, "+1": {"nearest_atoms_Å": {"Se": [1.94, 1.95, 1.95, 2.93]}, "guest_off_its_site_Å": 0.55, "the_cell's_moment_μB": 1, "moment_on_the_guest_μB": 0.58, "highest_filled_orbital": {"eV": 0.65, "percent_on_the_guest": 29}, "lowest_empty_orbital": {"eV": 3.5, "percent_on_the_guest": 42}}, "-1": {"nearest_atoms_Å": {"Se": [1.72], "Zn": [2.06, 2.06, 3.36]}, "guest_off_its_site_Å": 2.87, "largest_move_of_a_host_atom_Å": 1.13, "the_cell's_moment_μB": 1, "moment_on_the_guest_μB": 0.18, "highest_filled_orbital": {"eV": 0.98, "percent_on_the_guest": 16}, "lowest_empty_orbital": {"eV": 3.05, "percent_on_the_guest": 17}}, "-2": {"nearest_atoms_Å": {"Se": [1.78], "Zn": [1.99, 2.0, 3.4]}, "guest_off_its_site_Å": 2.98, "largest_move_of_a_host_atom_Å": 1.09, "the_cell's_moment_μB": 0, "highest_filled_orbital": {"eV": 1.52, "percent_on_the_guest": 22}, "lowest_empty_orbital": {"eV": 3.85, "percent_on_the_guest": 45}}}}}, "structure": {"host": {"relaxed_in": "r²SCAN", "relaxed_by": "our DFT code", "cell": {"a": 5.738}, "sites": [["Mg", "1a", 0, 0, 0], ["Zn", "3c", 0, 0.5, 0.5], ["Se", "4e", 0.2562, 0.2562, 0.2562]], "starting_structure": "an ordered model of a disordered alloy, made by putting other elements into a structure from the Materials Project or the Crystallography Open Database and relaxing it with the learned potential PET-OMat"}, "defect_in_r²SCAN": {"supercell_vectors_Å": [[-5.738, -5.738, 5.738], [-5.738, 5.738, 5.738], [-5.738, 0.0, -11.475]], "the_16_nearest_atoms_from_the_guest_by_charge_Å": {"+2": [["Se", -1.19, -1.17, 1.19], ["Se", 1.19, 1.19, 1.18], ["Se", -1.19, 1.21, -1.17], ["Se", 1.21, -1.19, -1.18], ["Zn", -0.11, -2.82, -2.81], ["Zn", -2.82, -2.83, -0.13], ["Zn", 0.12, -2.83, 2.83], ["Zn", -0.08, 2.8, 2.86], ["Zn", 2.85, 2.81, -0.11], ["Zn", 0.11, 2.81, -2.85], ["Zn", -2.85, 2.82, 0.12], ["Zn", -2.84, -0.12, -2.83], ["Zn", -2.82, 0.11, 2.85], ["Zn", 2.83, -2.84, 0.14], ["Zn", 2.84, 0.1, -2.85], ["Zn", 2.86, -0.12, 2.85]], "+1": [["Se", -0.97, -1.41, 0.97], ["Se", 1.42, 0.97, 0.96], ["Se", -0.97, 0.97, -1.41], ["Se", 1.74, -1.68, -1.71], ["Zn", -2.54, -0.2, 2.56], ["Zn", 0.22, 2.53, 2.57], ["Zn", -2.56, 2.56, -0.21], ["Zn", 0.42, -3.11, 2.52], ["Zn", 0.43, 2.49, -3.14], ["Zn", -2.52, -0.44, -3.11], ["Zn", 3.12, -0.45, 2.52], ["Zn", 3.13, 2.51, -0.44], ["Zn", -2.52, -3.13, -0.44], ["Se", -1.14, 3.98, 1.17], ["Se", -4.0, 1.16, 1.17], ["Se", -1.15, 1.15, 4.03]], "0": [["Se", 1.67, 0.31, -0.33], ["Zn", -1.03, 1.21, 1.35], ["Zn", -1.01, -1.36, -1.23], ["Zn", 2.21, -1.78, 1.77], ["Se", -2.41, -0.1, -2.8], ["Se", -2.41, 2.82, 0.12], ["Se", -2.38, -2.87, 0.15], ["Se", -2.4, -0.15, 2.9], ["Se", 0.5, 2.7, -2.7], ["Se", 0.39, 2.69, 2.86], ["Se", 0.37, -2.87, -2.73], ["Se", 0.42, -2.91, 2.91], ["Se", 3.31, 2.75, 0.13], ["Mg", -3.89, 1.33, -1.31], ["Se", 3.33, -0.13, -2.78], ["Zn", -0.93, 1.39, -4.13]], "-1": [["Se", 1.75, 0.13, -0.18], ["Zn", -0.87, 1.28, 1.29], ["Zn", -0.88, -1.31, -1.26], ["Zn", 2.4, -1.7, 1.65], ["Se", -2.22, -0.08, 2.85], ["Se", -2.21, -2.86, 0.11], ["Se", -2.24, -0.04, -2.89], ["Se", -2.24, 2.92, 0.07], ["Se", 0.68, 2.73, -2.73], ["Se", 0.62, 2.78, 2.74], ["Se", 0.58, -2.78, -2.78], ["Se", 0.64, -2.84, 2.82], ["Mg", -3.67, 1.4, -1.37], ["Zn", -3.75, -1.58, 1.59], ["Zn", -0.73, 4.2, -1.45], ["Zn", -0.74, 1.46, -4.2]], "-2, not settled": [["Se", 1.76, 0.24, 0.33], ["Zn", -0.89, 1.33, 1.14], ["Zn", -0.71, -1.42, -1.17], ["Zn", 2.57, -1.77, 1.39], ["Se", -2.08, -0.14, 2.79], ["Se", -2.07, -0.12, -2.89], ["Se", -2.12, -3.0, 0.09], ["Se", -2.24, 3.01, 0.02], ["Se", 0.77, 2.69, -2.74], ["Se", 0.72, 2.78, 2.66], ["Mg", -3.52, 1.35, -1.4], ["Se", 0.7, -2.84, -2.77], ["Se", 0.84, -2.91, 2.72], ["Zn", -3.61, -1.67, 1.57], ["Zn", -0.63, 4.19, -1.48], ["Zn", -0.65, 1.43, -4.22]]}}}, "notes": {"on all the methods": ["Charges from +2 to −4 were calculated, in a supercell of 48 atoms whose images lie 9.9 Å apart. There, at one mean-value k-point, away from Γ, VASP relaxed 108 defect structures with PBEsol, and then, with r²SCAN, the best at each charge that the defect held. A relaxation stops, often at its first step in the second functional, once it is predicted to gain under 4 meV more in the first or 8 meV in the second (16 after its first step), and that gain is counted. One that runs out of steps may have up to 50 meV left. The size correction (after Kumagai and Oba) uses a static permittivity of 8.8. Of the structures in PBEsol, 56 began from random distortions, at charges of +2, +1, 0, −1, −2 and −3, and one of these came to no usable end. Where PBEsol left other forms near the best there, the lowest few were relaxed in r²SCAN too. Last, eight in PBEsol began from the best structure of a nearby charge, which led to a lower state at a charge of 0 and −2. That stage, with its finds carried to nearby charges, lowered the first supercell's own state by 0.23 eV at +1, 0.14 eV at 0, 0.51 eV at −1, 1.11 eV at −2 and 0.09 eV at −3. Since the first supercell's size can decide between close structures, one more of them, at a charge of +1, was relaxed in r²SCAN in a larger one too. No clearly lower state came of that.", "Only the nearest neighbours are listed, so longer bonds may be left out.", "Every value leaves out spin–orbit coupling, which in r²SCAN narrows the host's gap by 0.12 eV (6%).", "The host was relaxed with its symmetry kept. On a coarser k-mesh that both codes took, VASP's gap with the supercell's PAW files differs from our DFT code's in HSE06 by −0.017 eV (−0.7%), and in DD-RSH-CAM by −0.040 eV (−1.2%).", "DD-RSH-CAM's share of exact exchange comes from the electronic permittivity in r²SCAN, and wasn't made self-consistent. Fitted to the screening in the random-phase approximation on r²SCAN's bands, its inverse range is 1.21 Å⁻¹.", "The search can still miss a lower structure. In 91 settled defects of a random sample, twelve further random starting structures at each charge that they held lowered the least energy at some Fermi level by over 0.1 eV in 11, in r²SCAN's first supercell. The median of those falls was 0.4 eV (17% of the gap), and the largest 1.9 eV. Counting unstable charges too, 27 of 424 states fell by over 0.1 eV. This record's values include no such further random structures.", "At a charge of +1, 0 and −3, the search's last stage replaced its earlier state, for a gain of under 0.5 eV. That earlier state could still be the lower in a larger supercell or a hybrid.", "To scale any error here, 0.1 eV is 3.8% of this crystal's gap in HSE06. The tests and other runs of ours that the methods' notes cite mostly used earlier builds of the programs."], "on r²SCAN": ["Aligned by the mean electrostatic potential, HSE06's valence-band top lies 0.35 eV below r²SCAN's, and its conduction-band bottom 0.17 eV above r²SCAN's, whose gap is 2.13 eV with the supercell's settings. Unless it is said below, a deep level stays put while those edges move, so its depth changes by that edge's shift.", "With r²SCAN, VASP also relaxed the states that are stable or nearly so in a larger supercell, of 96 atoms whose images lie 14.1 Å apart, and corrected them likewise. That changed their energies by +0.07 eV at +2, +0.04 eV at +1, +0.01 eV at 0, −0.01 eV at −1 and −0.03 eV at −2. The results include those changes, while the structures and the relaxation that follows a capture are the first cell's. Any other charge takes the change of the nearest one that was repeated. Counting from the valence-band top, the first cell alone gave (+2/+1) at 0.94 eV; (+1/0) at 1.42 eV; (0/−1) at 1.51 eV; (−1/−2) at 2.38 eV.", "At a charge of +2, it has 4 Se at 2.06 Å, where Mg had 4 Se at 2.55 Å. At a charge of +1, with one unpaired electron and 72% of the atoms' spin on one C, it has 3 Se at 1.97 Å, where Mg had 4 Se at 2.55 Å (of which 1 Se is now 2.96 Å away), and lies 0.5 Å off the site. At a charge of 0, it has 1 Se at 1.73 Å and 2 Zn at 2.09 Å, where Mg had 4 Se at 2.55 Å (of which 3 Se are now 3.85 to 4.34 Å away), and lies 2.7 Å off the site, and one Se atom has moved 1.4 Å towards the defect's site. At a charge of −1, with one unpaired electron and 45% of the atoms' spin on one Se, it has 1 Se at 1.76 Å and 2 Zn at 2.02 Å, where Mg had 4 Se at 2.55 Å (of which 3 Se are now 3.92 to 4.54 Å away), and lies 2.9 Å off the site, and one Se atom has moved 1.2 Å towards the defect's site. At a charge of −2, it has 1 Se at 1.80 Å and 2 Zn at 1.97 Å, where Mg had 4 Se at 2.55 Å (of which 3 Se are now 3.91 to 4.71 Å away), and lies 3.0 Å off the site, and one Se atom has moved 1.1 Å off its site.", "These energies put the crystal 14 meV per atom above its competing phases of other formulas, which is within the functional's error, so it is taken as level with them, which narrows the chemical potentials' range or fixes them.", "At a charge of 0 the defect can capture a hole from the valence-band top, which frees 1.38 eV. The atoms then rearrange, by 15.0 amu^½ Å in mass-weighted distance. An atom moves by 1.5 Å or more, even to the nearest copy of the final structure. Any error in HSE06's gap passes into these energies. With the atoms held, the captured hole's level lies near its band as the supercell's own run has that, which needn't be at the edge from which these energies count. So it may be mixed with that band's states, which would weaken the forces, and the relaxation energy, the phonons' energy, the Huang–Rhys factor, the barrier and any emission aren't settled. One pair of parabolas doesn't describe so long a move, so the phonons' energy, the Huang–Rhys factor and the barrier can't be trusted. In our tests of an earlier version of this method in GaN, emission peaks were 0.15 to 0.9 eV too low, or 4 to 26% of its gap.", "At a charge of −2 at least one starting structure didn't settle, or moved atoms too far out for this cell, and is left out. The spin isn't settled, since in the first supercell, with two unpaired electrons the charge of −2 lies only about 0.09 eV higher than with none. That near the conduction-band bottom, and at so high a charge, (−1/−2) may not lie in the gap at all, given the error of the correction for the cell's size.", "With the Fermi level at the valence-band top, the formation energy is 16.18 eV at a charge of −4. By these runs that charge is never stable, and in a larger cell the defect may not keep it.", "The size correction reaches 1.8 eV in the first supercell, so the energy at a charge of −3 is less sure. The charge 0 is stable by only 0.05 eV, which is within this method's error, so it may not be stable at all. HSE06 often makes so wide a gap too narrow, by a few tenths of an eV or, in the widest, by over 2 eV, so levels may lie further from one edge or both than is given, and one just inside the true gap may be missed. The edges' error also passes into the formation energies of charged states, and of those with a shallow or localised carrier.", "The chemical potentials rest on energies at 0 K in r²SCAN, by our DFT code, of the elements, the host and any competing phases, each relaxed within its symmetry and searched for lower magnetic states in small cells. Those phases were picked from lists of known and predicted crystals by earlier calculations and learned potentials' estimates, so one may have been missed. Unmeasured cells that seem to be only the host with a little of the guest weren't counted.", "At a charge of 0, −1 and −2 it has moved so far that it is really an interstitial beside a vacancy."], "on HSE06": ["Our DFT code then relaxed the perfect cell and nine of the defect's structures in HSE06, on the same lattice. The perfect cell's atoms moved by up to 0.01 Å, which gained 0.00 eV, and the defect's structures were given the same moves beforehand. The valence-band top and the gap of 2.64 eV are HSE06's by our DFT code for the crystal's own cell, whose atoms were relaxed likewise, but on a k-mesh and with its symmetry kept. That hardly changed the gap.", "At each structure's end our DFT code searched for a lower electronic state, with the net spin free. The atoms were held in that search, so it can miss a state that is lower only once they have moved. For the states that count it found none more than 0.03 eV lower.", "At a charge of 0 the defect was also relaxed from this hybrid's state at a charge of −1, with a further hole put on another Se nearby, which gave no clearly lower state with that hole trapped.", "With r²SCAN, VASP also relaxed the states that are stable or nearly so in a larger supercell, of 96 atoms whose images lie 14.1 Å apart, and corrected them likewise. That changed their energies by +0.07 eV at +2, +0.04 eV at +1, +0.01 eV at 0, −0.01 eV at −1 and −0.03 eV at −2. HSE06 wasn't run in that cell, and its energies at those charges are given the same changes. Any other charge takes the change of the nearest one that was repeated.", "As the Fermi level rises through the gap, the defect's charge goes from +2 to +1, then −1, then −2. (+2/+1) lies 1.06 eV above the valence-band top and 1.58 eV below the conduction-band bottom. (+1/−1) lies 1.60 eV above the valence-band top and 1.04 eV below the conduction-band bottom. It takes more than one electron at once (negative U), and there the charge 0 lies 0.12 eV higher. (−1/−2) lies 2.35 eV above the valence-band top and 0.29 eV below the conduction-band bottom.", "Counting from the valence-band top, the study from r²SCAN's energies, in the same gap, has (+2/+1) at 0.91 eV; (+1/0) at 1.38 eV; (0/−1) at 1.49 eV; (−1/−2) at 2.36 eV.", "At a charge of +2, it has 4 Se at 2.04 Å, where Mg had 4 Se at 2.54 Å. At a charge of +1, with one unpaired electron and 56% of the atoms' spin on one C, it has 3 Se at 1.96 Å, where Mg had 4 Se at 2.54 Å (of which 1 Se is now 2.95 Å away), and lies 0.6 Å off the site. At a charge of −1, with one unpaired electron and 47% of the atoms' spin on one Se, it has 1 Se at 1.73 Å and 2 Zn at 2.04 Å, where Mg had 4 Se at 2.54 Å (of which 3 Se are now 3.90 to 4.50 Å away), and lies 2.9 Å off the site, and one Se atom has moved 1.2 Å towards the defect's site. At a charge of −2, it has 1 Se at 1.79 Å and 2 Zn at 1.98 Å, where Mg had 4 Se at 2.54 Å (of which 3 Se are now 3.89 to 4.66 Å away), and lies 3.0 Å off the site, and one Se atom has moved 1.1 Å off its site.", "The defect's own relaxation in HSE06 gained 0.02 eV at +2, 0.01 eV at +1, 0.06 eV at 0, 0.03 eV at −1, 0.02 eV at −2, 0.02 eV at −3 and 0.03 eV at −4.", "The following capture's numbers are only for information, and aren't settled, since one of its two states isn't counted as stable. At a charge of −1 the defect can capture a hole from the valence-band top, which frees 1.47 eV. The atoms then move, by 4.6 amu^½ Å in mass-weighted distance, and give 0.49 eV to phonons, so the emission peaks at 0.98 eV. Of that relaxation, 0.11 eV is the correction for the cell's size, mostly for the ions' polarisation beyond it. The motion and its forces are only those within the cell. By the forces that set off that motion, the phonons' mean energy is 46 meV, and so the Huang–Rhys factor is 11. That makes the band 0.36 eV wide at half its height in the cold, and 0.42 eV at 300 K. The two states' parabolas cross 0.49 eV up, which is the classical barrier to capture without light. Any error in HSE06's gap passes into these energies. This capture is at the level (0/−1), 1.47 eV above the valence-band top and 1.16 eV below the conduction-band bottom. That isn't among the levels above, since the state at a charge of 0 misses being stable by 0.12 eV where it comes nearest. In that state, it has 1 Se at 1.69 Å, where Mg had 4 Se at 2.54 Å (of which 3 Se are now 3.79 to 4.26 Å away), and lies 2.6 Å off the site, and one Se atom has moved 1.4 Å towards the defect's site.", "At a charge of −2 at least one starting structure didn't settle, or moved atoms too far out for this cell, and is left out. That near the conduction-band bottom, and at so high a charge, (−1/−2) may not lie in the gap at all, given the error of the correction for the cell's size.", "HSE06 often makes so wide a gap too narrow, by a few tenths of an eV or, in the widest, by over 2 eV, so levels may lie further from one edge or both than is given, and one just inside the true gap may be missed.", "The search can miss holes that are trapped on separate anions, and the hybrid was given a further start for them only where its notes say so, on one choice of atoms. So a state with several holes may lie lower than any here, by some tenths of an eV or more, which would move or add levels on the valence band's side.", "At a charge of −1 and −2 it has moved so far that it is really an interstitial beside a vacancy."], "on DD-RSH-CAM": ["Our DFT code then relaxed the perfect cell and nine of the defect's structures in DD-RSH-CAM, on the same lattice. The perfect cell's atoms moved by up to 0.02 Å, which gained 0.03 eV, and the defect's structures were given the same moves beforehand. The valence-band top and the gap of 3.37 eV are DD-RSH-CAM's by our DFT code for the crystal's own cell, whose atoms were relaxed likewise, but on a k-mesh and with its symmetry kept. That widened the gap by 0.01 eV. DD-RSH-CAM's share of exact exchange falls from 100% at short range to 17% at long range, which is the inverse of the crystal's electronic permittivity, and is half way between at 0.4 Å.", "At each structure's end our DFT code searched for a lower electronic state, with the net spin free. The atoms were held in that search, so it can miss a state that is lower only once they have moved. For the states that count it found none more than 0.03 eV lower.", "At a charge of 0 the defect was also relaxed from this hybrid's state at a charge of −1, with a further hole put on another Se nearby, which gave no clearly lower state with that hole trapped.", "With r²SCAN, VASP also relaxed the states that are stable or nearly so in a larger supercell, of 96 atoms whose images lie 14.1 Å apart, and corrected them likewise. That changed their energies by +0.07 eV at +2, +0.04 eV at +1, +0.01 eV at 0, −0.01 eV at −1 and −0.03 eV at −2. DD-RSH-CAM wasn't run in that cell, and its energies at those charges are given the same changes. Any other charge takes the change of the nearest one that was repeated.", "As the Fermi level rises through the gap, the defect's charge goes from +2 to +1, then −1, then −2. (+2/+1) lies 1.37 eV above the valence-band top and 2.00 eV below the conduction-band bottom. (+1/−1) lies 2.07 eV above the valence-band top and 1.30 eV below the conduction-band bottom. It takes more than one electron at once (negative U), and there the charge 0 lies 0.22 eV higher. (−1/−2) lies 2.82 eV above the valence-band top and 0.55 eV below the conduction-band bottom.", "Counting from the valence-band top, the study from r²SCAN's energies, in HSE06's gap of 2.6 eV, has (+2/+1) at 0.91 eV; (+1/0) at 1.38 eV; (0/−1) at 1.49 eV; (−1/−2) at 2.36 eV. That puts (+2/+1) 1.73 eV, (+1/0) 1.26 eV, (0/−1) 1.15 eV and (−1/−2) 0.28 eV below HSE06's conduction-band bottom.", "At a charge of +2, it has 4 Se at 2.03 Å, where Mg had 4 Se at 2.53 Å. At a charge of +1, with one unpaired electron and 58% of the atoms' spin on one C, it has 3 Se at 1.95 Å, where Mg had 4 Se at 2.53 Å (of which 1 Se is now 2.93 Å away), and lies 0.6 Å off the site. At a charge of −1, with one unpaired electron and 48% of the atoms' spin on one Se, it has 1 Se at 1.72 Å and 2 Zn at 2.06 Å, where Mg had 4 Se at 2.53 Å (of which 3 Se are now 3.89 to 4.50 Å away), and lies 2.9 Å off the site, and one Se atom has moved 1.1 Å towards the defect's site. At a charge of −2, it has 1 Se at 1.78 Å and 2 Zn at 2.00 Å, where Mg had 4 Se at 2.53 Å (of which 3 Se are now 3.87 to 4.66 Å away), and lies 3.0 Å off the site, and one Se atom has moved 1.1 Å off its site.", "The defect's own relaxation in DD-RSH-CAM gained 0.03 eV at +2, 0.01 eV at +1, 0.10 eV at 0, 0.07 eV at −1, 0.04 eV at −2, 0.04 eV at −3 and 0.04 eV at −4.", "The following capture's numbers are only for information, and aren't settled, since one of its two states isn't counted as stable. At a charge of −1 the defect can capture a hole from the valence-band top, which frees 1.85 eV. The atoms then move, by 4.8 amu^½ Å in mass-weighted distance, and give 0.54 eV to phonons, so the emission peaks at 1.31 eV. Of that relaxation, 0.11 eV is the correction for the cell's size, mostly for the ions' polarisation beyond it. The motion and its forces are only those within the cell. By the forces that set off that motion, the phonons' mean energy is 48 meV, and so the Huang–Rhys factor is 11. That makes the band 0.38 eV wide at half its height in the cold, and 0.44 eV at 300 K. The two states' parabolas cross 0.80 eV up, which is the classical barrier to capture without light. Any error in DD-RSH-CAM's gap passes into these energies. This capture is at the level (0/−1), 1.85 eV above the valence-band top and 1.52 eV below the conduction-band bottom. That isn't among the levels above, since the state at a charge of 0 misses being stable by 0.22 eV where it comes nearest. In that state, it has 1 Se at 1.68 Å, where Mg had 4 Se at 2.53 Å (of which 3 Se are now 3.78 to 4.22 Å away), and lies 2.6 Å off the site, and one Se atom has moved 1.4 Å towards the defect's site.", "At a charge of −2 at least one starting structure didn't settle, or moved atoms too far out for this cell, and is left out.", "The search can miss holes that are trapped on separate anions, and the hybrid was given a further start for them only where its notes say so, on one choice of atoms. So a state with several holes may lie lower than any here, by some tenths of an eV or more, which would move or add levels on the valence band's side.", "At a charge of −1 and −2 it has moved so far that it is really an interstitial beside a vacancy."]}, "run_times": ["HSE06 single point, with a search for lower states, in our DFT code, 2 runs (48 atoms): 117 to 548 s each on 8 vCPUs (AMD EPYC, Intel Xeon).", "HSE06 relaxation, with a search for lower states, in our DFT code, 10 runs (48 atoms): 284 to 1,820 s each on 8 vCPUs (AMD EPYC, Intel Xeon).", "HSE06 band edges of the host in our DFT code, 2 runs (8 atoms): 11 s each on 16 vCPUs (AMD EPYC).", "HSE06 relaxation of the host's own cell in our DFT code (8 atoms): 14 s on 8 vCPUs (AMD EPYC).", "DD-RSH-CAM single point, with a search for lower states, in our DFT code, 2 runs (48 atoms): 135 to 411 s each on 8 vCPUs (AMD EPYC).", "DD-RSH-CAM relaxation, with a search for lower states, in our DFT code, 10 runs (48 atoms): 260 to 2,492 s each on 8 vCPUs (AMD EPYC, Intel Xeon).", "DD-RSH-CAM band edges of the host in our DFT code, 2 runs (8 atoms): 29 to 48 s each on 16 vCPUs (Intel Xeon).", "DD-RSH-CAM relaxation of the host's own cell in our DFT code (8 atoms): 32 s on 8 vCPUs (Intel Xeon).", "HSE06 single point of a reference in our DFT code, 2 runs (2 to 4 atoms): 15 to 16 s each on 8 vCPUs (AMD EPYC).", "r²SCAN single point, with a search for lower states, in our DFT code, 6 runs (48 atoms): 52 to 469 s each on 8 vCPUs (AMD EPYC, Intel Xeon).", "r²SCAN single point of a reference in our DFT code, 2 runs (2 to 4 atoms): 3 to 5 s each on 8 vCPUs (AMD EPYC).", "G₀W₀ of the host in our DFT code (8 atoms): 21 s on 16 vCPUs (Intel Xeon).", "G₀W₀ of a doped supercell in our DFT code, 3 runs (48 atoms): 51 to 157 s each on 16 vCPUs (AMD EPYC)."]}